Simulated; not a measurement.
{"formula": "Pt2Sb", "space_group": "Cmc2_1", "property": "optical response and colour of a metal", "method": {"name": "r²SCAN", "program": "dft", "known_error": "In our tests on 21 metals, its reflectance near 633 nm missed the measured one by 4 percentage points in the median, but by 19 to 28 in copper, TiN and AuAl₂, and in an earlier test by 38 in VN."}, "notes": ["The spectrum is that of independent particles, without local fields or spin–orbit coupling. The free electrons' damping isn't calculated, but taken as 0.1 eV. The transitions between bands are smeared by 0.1 eV, and their lifetimes, which would smooth peaks and dips, are left out.", "A reflectance is a flat surface's at normal incidence, and the colour is that of its mirror reflection in daylight. They and ε are means over polarisations. The film is free-standing and has that mean ε, and the sunlight is AM1.5G. The sphere is far smaller than the wavelength, and a value for a range is a mean over photon energy.", "The lowest plasmon is taken as the first energy at which ε₁ rises through zero with an ε₂ under 2, or under 5 if that zero is sharp. The strongest peak of energy loss can lie far higher. Over 8 eV ε₁ often grazes zero, so the plasmon can be many eV wide, and another zero could have counted. Its energy hasn't been tested against measurement."], "structure": {"cell": {"a": 3.712, "b": 11.09, "c": 5.363}, "sites": [["Pt", "4a", 0, 0.0268, 0], ["Pt", "4a", 0, 0.3636, 0.153], ["Sb", "4a", 0, 0.3155, 0.6684]], "relaxed_in": "r²SCAN", "starting_structure": "a calculated one from the Alexandria database"}, "values": {"unscreened_plasma_energy_of_free_electrons_eV": 4.84, "least_unscreened_plasma_energy_over_polarisations_eV": 3.89, "polarisation_of_plasmon_and_onset": "along a", "lowest_plasmon_eV": 20.65, "interband_onset_eV": null, "reflectance_percent": {"450 nm": 63, "550 nm": 65, "633 nm": 65, "650 nm": 65}, "permittivity_at_633_nm": {"ε1": -5.7, "ε2": 35}, "interband_ε2": {"0.5 eV": 66, "0.75 eV": 54, "1 eV": 42, "1.25 eV": 41, "1.5 eV": 41, "2 eV": 34, "3 eV": 16, "5 eV": 8.9}, "plasmonic_quality_−ε1/ε2_at_633_nm": 0.16, "colour_CIELAB": {"L*": 85, "a*": -1, "b*": 2, "C*": 2}, "sunlight_absorbed_by_an_opaque_piece_percent": 34, "daylight_through_a_10_nm_film_percent": 13, "width_of_hyperbolic_range_eV": 0.0, "absorption_of_a_small_sphere_in_water_um2_per_um3": {"400 to 700 nm": 11, "700 to 1350 nm": 3.3}, "mean_interband_ε2_from_800_to_2500_nm": 48}, "ground_state": {"method": "r²SCAN", "program": "dft", "energy_above_hull_meV_per_atom": 57, "magnetic_order": "none"}, "notes_on_the_results": {"notes": ["The free electrons' plasma energy is 4.84 eV (5.5 along a, 5.0 along b and 3.9 along c). The plasmon is given for light polarised along a, where the crystal conducts best. That polarisation's ε₁ first rises through zero at 10.27 eV, but with an ε₂ of 2.3 that is too damped to count as a plasmon. With such a loss a zero counts only if its width is under a fifth of its energy, and this one's width is 7.15 eV. The lowest zero that is sharp, or has little loss, is the plasmon at 20.65 eV.", "For light polarised along a, the ε₂ of the transitions between bands is already over 1 at 0.3 eV, the lowest energy that is looked at, so no onset is given. A clear window, in which it stays under 1 just above the plasmon, is looked for only where the plasmon lies under 5 eV.", "At 633 nm, depending on the polarisation, it reflects 64% along a, 67% along b and 65% along c, a contrast of 3 points.", "The absorption of a small sphere of it in water has no strong, clear peak between 0.5 and 5 eV, but rises to 59 μm² per μm³ by 5 eV. The sphere's plasmon needs ε₁ near −3.5 and a small ε₂.", "From 0.62 eV to 1.90 eV, ε₁ is negative for one polarisation and positive for another. But to count as hyperbolic it has to be larger in size than ε₂ in both, and no such range is 0.05 eV wide. Within that stretch it comes nearest at 0.99 eV, where ε is −23 + 46i along a, −8.5 + 53i along b and 18 + 34i along c.", "The remaining notes are on the crystal's structure and ground state.", "Another structure of this formula, one built by analogy with a form of PtSnSb, in space group Aea2, lies 51 meV per atom below the crystal."]}, "run_times": {"this_property": ["r²SCAN single point with independent-particle optics (6 atoms, 540 k-points, 270-point k-mesh for the optics, 105 bands, k·p interpolation between the k-points): 2.7 min on 4 vCPUs (Intel Xeon)."]}}